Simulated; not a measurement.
{"formula": "Si3C", "space_group": "P-4m2", "property": "thermal expansion", "method": {"name": "the quasi-harmonic approximation to first order (Grüneisen's relation), by finite displacements in r²SCAN", "program": "The DFT code for the forces and stresses, with our own scripts for the phonons and their sums", "known_error": "In our test of r²SCAN on 24 metals, mostly elements, the mean coefficient near 300 K was typically 10% from the measured one, and nine in ten were within 27%, while along an axis r²SCAN and PBEsol differed by up to 7 × 10⁻⁶/K in seven metals, and by 17 in a layered one."}, "notes": ["The phonons are frozen waves at 8 special wavevectors, in supercells of up to 24 atoms, with the crystal pulled and pushed by up to 0.8%.", "The modes and the stiffness are kept as at 0 K, so above 300 K a real crystal's coefficient usually rises further than these do.", "The full quasi-harmonic approximation, which lets the crystal soften as it swells and here, as a simplification, takes each frequency as a straight line in the strain, is no surer than the first order.", "The listed modes are at the volume of 0 K, and their Grüneisen parameters are for pressure from all sides. A single mode's is less sure than a group's, above all at a low frequency.", "In a metal the axes are much less sure than their mean.", "Left out are defects, melting and other changes of phase, and any anharmonicity beyond the modes' shift with strain.", "A mean coefficient is over the directions, and at one temperature unless a range is named. The bulk moduli are Reuss's bound. Those at 0 and 300 K are the static lattice's at those temperatures' volumes, so they have only the softening that comes from swelling. The modes are grouped by frequency, and their Grüneisen parameters are weighted by heat capacity. Those, the thermal pressures and any compliances are at the volume of 0 K with zero-point motion, and the mean coefficient is the thermal pressure over three times the modulus there.", "Wavevectors q are in the reciprocal axes of the conventional cell."], "structure": {"cell": {"a": 3.429, "c": 5}, "sites": [["Si", "1a", 0, 0, 0], ["Si", "2g", 0, 0.5, 0.297], ["C", "1c", 0.5, 0.5, 0.5]], "relaxed_in": "r²SCAN", "starting_structure": "an ordered model of a disordered alloy, made by putting other elements into a structure from the Materials Project or the Crystallography Open Database and relaxing it with the learned potential PET-OMat"}, "values": {"mean_linear_expansion_at_300_K_1e-6_per_K": 3.0, "expansion_by_axis_at_300_K_1e-6_per_K": {"a": 2.5, "b": 2.5, "c": 4.0}, "thermal_pressure_by_axis_at_300_K_MPa_per_K": {"a": 1.1, "b": 1.1, "c": 1.4}, "compliances_at_0_K_per_TPa": {"S11 + S12": 4.12, "S13": -1.3, "S33": 4.72}, "mean_linear_expansion_by_temperature_1e-6_per_K": {"100 K": 0.0, "200 K": 1.6, "300 K": 3.0, "400 K": 3.8, "500 K": 4.2, "700 K": 4.7, "1000 K": 4.9, "1300 K": 4.9}, "mean_linear_expansion_from_300_to_1000_K_1e-6_per_K": 4.4, "fully_quasi_harmonic_expansion_at_300_K_1e-6_per_K": 3.0, "electrons_part_of_expansion_1e-6_per_K": -0.1, "mean_gruneisen_parameter_at_300_K": 0.58, "mean_frequency_by_third_of_the_modes_cm-1": {"lowest": 203, "middle": 442, "highest": 599}, "gruneisen_parameter_by_third_of_the_modes": {"lowest": -0.1, "middle": 1.0, "highest": 1.4}, "part_of_mean_expansion_by_third_of_the_modes_1e-6_per_K": {"lowest": -0.3, "middle": 1.6, "highest": 1.7}, "thermal_pressure_at_300_K_MPa_per_K": 1.2, "zero_point_swelling_percent_of_volume": 0.64, "volume_at_300_K_Å3_per_atom": 14.81, "density_at_300_K_g_per_cm3": 2.7, "static_bulk_modulus_GPa": 132, "bulk_modulus_at_0_K_GPa": 129, "bulk_modulus_at_300_K_GPa": 129, "heat_capacity_at_constant_pressure_at_300_K_J_per_K_mol_atoms": 17.9, "specific_heat_at_300_K_J_per_g_K": 0.743, "electrons_part_of_heat_capacity_J_per_K_mol_atoms": 0.1, "calculated_wavevectors": [{"at": "q = (1/6, 0, 0)", "percent_of_zone": 7.4, "modes_as_cm-1_and_gruneisen_parameter": [[81, -0.2], [107, 0.3], [146, 1.0], [210, -0.67], [267, 0.19], [442, 0.59], [492, 1.09], [522, 1.03], [545, 1.02], [600, 1.67], [631, 1.15], [639, 1.33]]}, {"at": "q = (1/6, 0, 1/3)", "percent_of_zone": 14.8, "modes_as_cm-1_and_gruneisen_parameter": [[128, -0.5], [142, -0.1], [201, -0.16], [232, 0.08], [265, 1.0], [368, 0.74], [514, 1.07], [519, 1.02], [554, 0.86], [607, 1.65], [612, 1.46], [661, 1.07]]}, {"at": "X", "percent_of_zone": 3.7, "modes_as_cm-1_and_gruneisen_parameter": [[153, -1.1], [208, 0.08], [238, -0.38], [271, 0.69], [350, 1.37], [367, 0.51], [472, 1.35], [523, 0.64], [552, 1.05], [590, 2.03], [630, 1.46], [640, 1.08]]}, {"at": "q = (1/2, 0, 1/3)", "percent_of_zone": 7.4, "modes_as_cm-1_and_gruneisen_parameter": [[137, -1.4], [167, -1.0], [175, -0.34], [189, -0.17], [405, 1.04], [437, 0.66], [490, 1.23], [533, 0.61], [545, 1.08], [599, 2.0], [615, 1.45], [627, 1.11]]}, {"at": "q = (1/3, 1/6, 0)", "percent_of_zone": 14.8, "modes_as_cm-1_and_gruneisen_parameter": [[173, -0.33], [193, 0.08], [248, 0.19], [267, 0.52], [324, 0.93], [405, 0.84], [467, 1.14], [529, 0.96], [552, 1.06], [590, 1.75], [630, 1.35], [641, 1.35]]}, {"at": "q = (1/3, 1/6, 1/3)", "percent_of_zone": 29.6, "modes_as_cm-1_and_gruneisen_parameter": [[170, -0.61], [197, -0.19], [213, 0.24], [257, 0.38], [344, 1.15], [409, 0.9], [490, 1.03], [528, 0.93], [553, 0.94], [600, 1.66], [614, 1.54], [640, 1.35]]}, {"at": "q = (1/2, 1/3, 0)", "percent_of_zone": 7.4, "modes_as_cm-1_and_gruneisen_parameter": [[207, -0.87], [215, -0.9], [232, -0.22], [250, 0.71], [416, 1.3], [443, 0.51], [493, 1.17], [523, 0.8], [546, 1.08], [571, 1.65], [604, 1.6], [606, 1.58]]}, {"at": "q = (1/2, 1/3, 1/3)", "percent_of_zone": 14.8, "modes_as_cm-1_and_gruneisen_parameter": [[214, -0.35], [216, -0.57], [260, -0.04], [295, 0.93], [380, 1.4], [436, 0.6], [486, 1.07], [500, 0.83], [551, 1.04], [577, 1.47], [613, 1.64], [619, 1.73]]}]}, "ground_state": {"method": "r²SCAN", "program": "dft", "energy_above_hull_meV_per_atom": 412, "magnetic_order": "none"}, "notes_on_the_results": {"notes": ["As a check, another set that samples the zone more coarsely (8 special wavevectors, in supercells of up to 24 atoms) gives a mean coefficient of 3.0 × 10⁻⁶/K and a mean Grüneisen parameter of 0.58. Along an axis the two sets' coefficients differ by up to 0.0 × 10⁻⁶/K. Both sets were chosen by the learned potentials PET-OMAD and PET-MAD, which give 1.8 and 3.2 × 10⁻⁶/K for the mean coefficient, on structures that the potentials relaxed and DFT didn't.", "In the coarser set of wavevectors, the Grüneisen parameters of the groups of modes differ by up to 0.02, and their mean frequencies by up to 1%.", "Modes with a negative Grüneisen parameter cancel 16% of what the rest adds to the mean coefficient. In the coarser set that share is 18%.", "In DFT the crystal has no imaginary mode at the wavevectors that were calculated for these numbers, near the volume that zero-point motion gives it. The electrons are smeared by 0.25 eV, which can hide an instability that comes from states near the Fermi level. The crystal is stable throughout the zone in the learned potentials PET-OMAD, PET-MAD and PET-OMat, on structures that the potentials relaxed and DFT didn't.", "A separate calculation of its harmonic spectrum, by frozen waves, found no imaginary mode at its own wavevectors."]}, "run_times": {"this_property": ["The learned potential PET-OMAD, relaxation, and quasi-harmonic phonons in supercells (4-atom unit cell): 94 s on 4 vCPUs (AMD EPYC).", "The learned potential PET-MAD, relaxation, and quasi-harmonic phonons in supercells (4-atom unit cell): 1.7 min on 4 vCPUs (AMD EPYC).", "The learned potential PET-OMat, relaxation, and quasi-harmonic phonons in supercells (4-atom unit cell): 87 s on 4 vCPUs (AMD EPYC).", "r²SCAN single point, 44 runs: from 12 s to 22 s (both of those: 4 atoms, 2,304 k-points) on 4 vCPUs (AMD EPYC), summing to 12 min.", "r²SCAN single point, 224 runs (24 atoms): from 8 s to 32 s (both of those: 80 k-points) on 16 vCPUs, summing to 48 min.", "Together these used 14 vCPU-hours."]}}